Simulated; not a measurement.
{"formula": "K5CuSb2", "space_group": "R-3m", "property": "lattice thermal conductivity", "of": {"temperature_K": 300}, "method": {"name": "the phonons' Boltzmann equation with three-phonon, four-phonon and isotope scattering, and wave-like tunnelling between branches, on forces from r²SCAN+rVV10", "program": "The DFT code, phono3py 4.13 and FourPhonon 1.3, with our own scripts for the force constants", "known_error": "In our test of r²SCAN near 300 K on 7 crystals with such strongly damped phonons, it was typically a factor of 1.4 from the measured value, and mostly too low."}, "notes": ["The crystal is taken as perfectly ordered, and any mixing of its elements on one kind of site, as in a solid solution, would usually lower the conductivity, and greatly if their masses differ widely.", "The conductivity is a mean over directions, for the perfect lattice as it is at 0 K, whether or not that survives to this temperature.", "The force constants were fitted to the forces in 108 randomly displaced supercells, with Born charges found by perturbation theory with r²SCAN.", "The strongest bonds set the cubic forces' share, which says little of a loosely held atom.", "The carriers' medians are weighted by the heat that each mode carries, and that of the free path needn't be the product of the other two. These medians follow whichever modes still carry the heat, so more scattering can raise them.", "Branches are counted from the lowest at each wavevector.", "The phonons' mesh has 1,521 wavevectors, and a listed mode's share of the heat is that of all its equivalent wavevectors together. The modes nearest Γ also stand for the longer waves that the mesh misses, so their shares, and those of the lowest frequencies, depend on the mesh. The four-phonon rates are sampled at random, so the lifetime and share of a mode that is scattered mostly that way can be far off.", "Tunnelling between branches is in the conductivity, and is left out of the shares of the heat and of the medians.", "An element's sites are numbered in the order in which the structure lists them.", "Wavevectors q are in the reciprocal axes of the conventional cell.", "The values leave out spin–orbit coupling.", "The remaining notes are on the crystal's structure and ground state.", "The gap in r²SCAN+rVV10 is typically 20 to 30% too narrow, by our tests.", "With spin–orbit coupling a gap in r²SCAN+rVV10 is usually too narrow, so it needn't be nearer the real one than the gap without."], "caution": "Some of these results are doubtful; see the notes after them.", "values": {"conductivity_W_per_m_K": 0.54, "conductivity_by_axis_W_per_m_K": {"a": 0.53, "b": 0.53, "c": 0.55}, "isotopically_pure_conductivity_W_per_m_K": 0.54, "conductivity_in_100_nm_grains_W_per_m_K": 0.5, "frequency_below_which_heat_is_carried_in_100_nm_grains_cm-1": {"50%": 32, "90%": 83}, "percent_of_heat_by_the_lowest_three_branches_in_100_nm_grains": 63, "lattice_thermal_diffusivity_mm2_per_s": 0.46, "isochoric_heat_capacity_MJ_per_m3_K": 1.16, "heat_carriers": {"median_free_path_nm": 4.7, "median_speed_km_per_s": 1.8, "median_lifetime_ps": 2.4, "percent_of_heat_capacity_that_carries_half_the_heat": 1.6}, "frequency_below_which_heat_is_carried_cm-1": {"50%": 31, "90%": 80}, "percent_of_heat_by_frequency_cm-1": {"0 to 20": 34, "20 to 40": 28, "40 to 60": 17, "60 to 80": 10, "80 to 100": 5, "100 to 120": 3, "over 120": 2}, "percent_of_heat_by_branch": {"1": 22, "2": 24, "3": 20, "4": 6, "5": 5, "6": 5, "7 to 24": 19}, "modes_that_carry_the_most_heat": [{"branch": 3, "at": "q = (1/13, 0, 0)", "equivalent_wavevectors": 6, "frequency_cm-1": 17, "speed_km_per_s": 3.4, "lifetime_ps": 11, "percent_of_heat": 3.8}, {"branch": 2, "at": "q = (1/13, 0, 1/3)", "equivalent_wavevectors": 6, "frequency_cm-1": 15, "speed_km_per_s": 2.9, "lifetime_ps": 12, "percent_of_heat": 2.6}, {"branch": 3, "at": "q = (0, 0, 1/3)", "equivalent_wavevectors": 2, "frequency_cm-1": 16, "speed_km_per_s": 4.0, "lifetime_ps": 18, "percent_of_heat": 2.4}, {"branch": 3, "at": "q = (0, 1/13, 1/3)", "equivalent_wavevectors": 6, "frequency_cm-1": 17, "speed_km_per_s": 2.8, "lifetime_ps": 12, "percent_of_heat": 2.2}, {"branch": 2, "at": "q = (0, 1/13, 1/3)", "equivalent_wavevectors": 6, "frequency_cm-1": 16, "speed_km_per_s": 2.4, "lifetime_ps": 11, "percent_of_heat": 1.6}, {"branch": 2, "at": "q = (0, 1/13, 2/3)", "equivalent_wavevectors": 6, "frequency_cm-1": 16, "speed_km_per_s": 3.1, "lifetime_ps": 8.3, "percent_of_heat": 1.6}, {"branch": 2, "at": "q = (2/13, 0, 1/3)", "equivalent_wavevectors": 6, "frequency_cm-1": 17, "speed_km_per_s": 3.2, "lifetime_ps": 7.8, "percent_of_heat": 1.5}, {"branch": 2, "at": "q = (1/13, 0, 0)", "equivalent_wavevectors": 6, "frequency_cm-1": 10, "speed_km_per_s": 1.9, "lifetime_ps": 13, "percent_of_heat": 1.4}], "heat_capacity_weighted_anharmonic_linewidth_percent_of_frequency": 7.1, "cubic_forces_at_classical_thermal_displacements_percent_of_harmonic": 29, "four_phonon_percent_of_heat_carrying_phonons_scattering": 23, "tunnelling_percent_of_conductivity": 30}, "structure": {"cell": {"a": 5.892, "c": 27.878}, "sites": [["K", "3a", 0, 0, 0], ["K", "6c", 0, 0, 0.1364], ["K", "6c", 0, 0, 0.2834], ["Cu", "3b", 0, 0, 0.5], ["Sb", "6c", 0, 0, 0.4114]], "relaxed_in": "r²SCAN+rVV10", "starting_structure": "a calculated one from the Materials Project"}, "ground_state": {"method": "r²SCAN+rVV10", "program": "dft", "energy_above_hull_meV_per_atom": 4, "magnetic_order": "none"}, "notes_on_the_results": {"notes": ["The conductivity would be 24% higher without four-phonon scattering, and 1% lower in the relaxation-time approximation.", "Our own correction for the longest sound waves, which phono3py's mesh samples poorly, gives 5% of the conductivity.", "The grains' walls are taken to scatter every phonon. The conductivity in grains includes 0.16 W/(m K) of tunnelling, which was calculated again with the walls' scattering added to the modes' widths.", "Tunnelling isn't calculated again for the mean values without four-phonon scattering and with one isotope of each element, but is held at 0.16 W/(m K).", "By the fitted force constants, the lowest optical mode at Γ is 38 cm⁻¹, moving the atoms mostly perpendicular to c, with 81% of its kinetic energy on Sb and 19% on K (13% on K3); and the lowest mode of the waves that double the cell, at q = (0, 0, 3/2), is 10 cm⁻¹, moving the atoms mostly perpendicular to c, with 63% of its kinetic energy on Sb and 37% on K (21% on K3 and 12% on K1). Under 40 cm⁻¹ the fit can be off by tens of cm⁻¹, and can hide a weak instability. A mode can be low because its atoms are heavy, so these shares needn't show which atom is held most loosely.", "At 300 K its phonons are strongly damped. Heat then also shifts their frequencies, which is left out, and can change the value by a third or more.", "In its harmonic spectrum, by frozen waves, a mode at Γ or on the zone's boundary is too soft, beside the calculation's noise, to be sure of its frequency or that it's real.", "The remaining notes are on the crystal's structure and ground state.", "An estimate puts this formula's other structure higher. It rests on a stored DFT result in the DFT code's r²SCAN, shifted by a fit to the scale of the DFT code's r²SCAN+rVV10. Only the shift depends on a structure that a learned potential relaxed."]}, "run_times": {"this_property": ["Drawing of randomly displaced supercells: 1 s on 4 vCPUs (AMD EPYC).", "r²SCAN+rVV10 single point, 96 runs: from 6 s (32 atoms, 2×2×2 k-mesh) to 19 s (40 atoms, 2×2×2 k-mesh) on 16 vCPUs (AMD EPYC), summing to 18 min.", "r²SCAN+rVV10 single point, 16 runs (24 atoms): from 13 s (2×2×2 k-mesh) to 28 s (9 k-points) on 4 vCPUs (AMD EPYC), summing to 5.0 min.", "r²SCAN DFPT permittivity and Born charges with their ground state (8 atoms, 108 k-points, further k-points of its own for the field's response): 21 s on 16 vCPUs (AMD EPYC).", "phono3py and FourPhonon, phonon Boltzmann transport with three-phonon scattering and randomly sampled four-phonon processes, after a fit of force constants to given forces (8 atoms, 1,521 three-phonon q-points): 3.4 min on 16 vCPUs (AMD EPYC).", "Together these used 6.1 vCPU-hours."]}}